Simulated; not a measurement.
{"formula": "MgInGa", "space_group": "P-62m", "property": "orbital make-up of the electronic states", "method": {"name": "r²SCAN, with Löwdin's projections of the states", "program": "our DFT code", "known_error": "In our tests on 61 crystals, our DFT code and VASP agreed within 0.05 eV on a centre and 1 point on a share nine times in ten, but another choice of orbitals often changes a share by 10 to 60% of itself, and typically moves a centre by 0.1 eV, or by 0.3 for an early metal's d and 0.7 for a metal's p."}, "notes": ["Our DFT code projects the states on free atoms' orbitals, made orthogonal by Löwdin's method, and our own script averages over energy, so counts and shares are approximate.", "A shell's centre is the mean energy of the middle 80% of its filled states, over all its element's atoms, and its marks are the means around their 10% and 90% points. Its count includes its share of the bonds, so a formally empty shell has one too.", "Energies are from the Fermi level, and states are counted down to −17 eV. A shell may have gaps between its marks, so its centre is a mean and needn't be a level. Weight in a distant band can pull a mark far out, and the centre too.", "Densities of states are of both spins, and are converged to about 5%, except beside narrow peaks and in dips. Those at the Fermi level are averaged over about 0.1 eV, so beside a steep edge they take in its tail.", "The rest of the states lies in shells that aren't named, such as most elements' outer s, or in no orbital, as between the atoms. Most metals' empty p shells aren't projected on, so their neighbours' counts and shares take in part of that weight.", "These states are calculated without spin–orbit coupling, which would split In 5p."], "structure": {"cell": {"a": 7.362, "c": 4.105}, "sites": [["Mg", "3f", 0.2589, 0, 0], ["In", "3g", 0.6057, 0, 0.5], ["Ga", "1b", 0, 0, 0.5], ["Ga", "2c", "1/3", "2/3", 0]], "relaxed_in": "r²SCAN", "starting_structure": "a calculated one from the Alexandria database"}, "values": {"filled_shells": {"In 5s": {"electrons_per_atom": 1.3, "centre_eV": -4.94, "lower_mark_eV": -8.6, "upper_mark_eV": -1.2}, "In 5p": {"electrons_per_atom": 2.0, "centre_eV": -3.47, "lower_mark_eV": -7.9, "upper_mark_eV": -0.6}, "Ga 4s": {"electrons_per_atom": 1.4, "centre_eV": -6.08, "lower_mark_eV": -8.8, "upper_mark_eV": -1.9}, "Ga 4p": {"electrons_per_atom": 2.7, "centre_eV": -2.78, "lower_mark_eV": -6.6, "upper_mark_eV": -0.4}}, "states_at_the_fermi_level_per_eV_per_atom": 0.34, "mean_states_per_eV_per_atom_in_ranges_from_the_fermi_level": {"−1.5 to 0 eV": 0.41, "−0.3 to 0 eV": 0.4, "0 to 0.3 eV": 0.31, "0 to 1.5 eV": 0.34}, "shares_at_the_fermi_level_percent": {"Ga 4p": 48, "In 5p": 26, "In 5s": 10, "Ga 4s": 5, "the rest": 11}, "states_at_the_fermi_level_per_eV_per_atom_of_its_element": {"In 5s": 0.1, "In 5p": 0.26, "Ga 4s": 0.05, "Ga 4p": 0.49}}, "ground_state": {"method": "r²SCAN", "program": "our DFT code", "energy_above_hull_meV_per_atom": 69, "magnetic_order": "none"}, "notes_on_the_results": {"notes": ["Within 1.5 eV of the Fermi level the density of states, per eV and atom and averaged over about 0.1 eV, is highest (0.46) at −0.70 eV. Within 1.5 eV of the Fermi level it is lowest (0.30) at +0.45 eV.", "The remaining notes are on the crystal's structure and ground state.", "The crystal lies 69 meV per atom above another structure of this formula, one from Alexandria in space group F-43m."]}, "run_times": {"this_property": ["Our DFT code, r²SCAN single point with density of states (9 atoms, 324 k-points, 1,936-point k-mesh for the density of states): 30 s on 16 vCPUs (Intel Xeon)."]}}